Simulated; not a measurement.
{"formula": "Ba3Nb2VO9", "space_group": "P-3m1", "property": "effective masses", "method": {"name": "r²SCAN+U without spin–orbit coupling or phonons, as the bare bands' conductivity masses, averaged over each edge's carriers at 300 K", "program": "The DFT code and BoltzTraP2 26.3.1", "known_error": "We have no test on magnets, whose masses depend strongly on the functional and the U."}, "notes": ["A carrier's mass is the harmonic mean over directions.", "The distance to the next band is the least at one k-point, among the states within 0.1 eV of the edge.", "The masses are averaged over magnetic domains.", "The moments are held in their order, which a real crystal may have lost at 300 K. Another order, even of nearly the same energy, can halve or double a heavy mass.", "These masses can depend strongly on the U, and with the same U two codes differed by a quarter in one of our tests. Real carriers in such a crystal may hop as small polarons, which are left out.", "The remaining notes are on the crystal's structure and ground state.", "In our tests on oxides, the gap in r²SCAN with a U missed measured ones by 0.5 eV on average, and was about as often too wide as too narrow.", "r²SCAN+U can choose the wrong magnetic order, or give one to a crystal that really has none."], "caution": "Some of these results are doubtful; see the notes after them.", "structure": {"cell": {"a": 5.777, "c": 7.09}, "sites": [["Ba", "1a", 0, 0, 0], ["Ba", "2d", "1/3", "2/3", 0.3345], ["Nb", "2d", "1/3", "2/3", 0.8228], ["V", "1b", 0, 0, 0.5], ["O", "3e", 0.5, 0, 0], ["O", "6i", 0.171, 0.829, 0.6732]], "relaxed_in": "r²SCAN+U (U = 1 eV on V)", "starting_structure": "a calculated one from the Alexandria database"}, "values": {"electron_mass_mₑ": 0.87, "electron_masses_by_direction_mₑ": {"in the ab plane": 0.82, "along c": 0.97}, "electron_density_of_states_mass_mₑ": 2.1, "effective_density_of_conduction_states_at_300_K_per_cm3": 7.6e+19, "distance_to_the_next_conduction_band_of_its_spin_eV": 0.12, "hole_mass_mₑ": 2.2, "hole_masses_by_direction_mₑ": {"in the ab plane": 1.5, "along c": 25}, "hole_density_of_states_mass_mₑ": 5.2, "effective_density_of_valence_states_at_300_K_per_cm3": 3e+20, "distance_to_the_next_valence_band_of_its_spin_eV": 0.09}, "ground_state": {"method": "r²SCAN+U", "program": "dft", "energy_above_hull_meV_per_atom": 0, "magnetic_order": "antiferromagnetic"}, "notes_on_the_results": {"notes": ["The gap of these bands, 0.83 eV, is well under HSE06's, 1.41, but HSE06 can overstate the gaps of such compounds, so either may be the nearer.", "The magnetic cell is twice as large as the crystal's primitive cell. That folds the bands, so the next band can be the same one, brought from another wavevector.", "The remaining notes are on the crystal's structure and ground state.", "A non-collinear magnetic order, of which none was calculated, is likely to be lower."]}, "run_times": {"this_property": ["r²SCAN+U single point with band energies, 6 runs (30 atoms, 96 k-points, spin-polarised): from 27 s (bands at 14 k-points) to 1.8 min (bands at 320 k-points) on 16 vCPUs (AMD EPYC), summing to 7.6 min.", "BoltzTraP2, band interpolation and Boltzmann transport (30 atoms, 14 bands, 547 irreducible k-points): 27 s on 4 vCPUs (AMD EPYC).", "Together these used 2.1 vCPU-hours."]}}